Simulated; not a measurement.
{"formula": "CeAc2N3", "space_group": "Cmc2_1", "property": "relaxed structure and formation energy", "method": {"name": "r²SCAN", "program": "dft", "known_error": "On compounds other than oxides and halides in our tests, it missed measured formation enthalpies by 0.06 eV per atom and volumes by 1.6% on average."}, "notes": ["The values with spin–orbit coupling rest on a further run, with no atom moved and the spins started along c. All the others leave it out.", "The hull is built from a list of measured and predicted phases of these elements, in the same method. Most of those were relaxed by a learned potential and then loosely by DFT, which in a few left the potential's cell as it was.", "A label such as N1 counts that element's sites, in the structure's order.", "The formation energy is relative to fcc Ce, fcc Ac and N₂ molecules.", "Our list of phases has no other structure of this formula, so none was compared.", "r²SCAN leaves the 4f electron of trivalent Ce at the Fermi level, which can make an insulator a metal. A partly filled 4f shell has several states in r²SCAN, and a calculation can end in one that is up to 0.1 eV per atom above the lowest.", "Actinium has no stable isotope, so this crystal is radioactive.", "Beside the open 4f shell of trivalent Ce, Eu or Yb, the gap in r²SCAN usually opens at the 4f levels, and was 4 to 8 times too narrow in our tests on five oxides.", "r²SCAN can choose the wrong magnetic order, or give one to a crystal that really has none.", "The moment on Ce is the spin alone, without the orbital moment, which opposes the spin and is usually larger."], "caution": "Some of these results are doubtful; see the notes after them.", "values": {"formation_energy_eV_per_atom": -1.38, "energy_above_hull_meV_per_atom": 47, "cohesive_energy_eV_per_atom": 5.61, "band_gap_eV": 0.36, "gap_is_direct": true, "least_direct_gap_eV": 0.36, "density_g_per_cm3": 7.55, "volume_Å3_per_atom": 23.33, "magnetic_order": "antiferromagnetic", "kind_of_order_is_decided_in_this_method": false, "net_moment_μB_per_formula_unit": 0.0, "formation_energy_with_spin_orbit_eV_per_atom": -1.385, "band_gap_with_spin_orbit_eV": 0.35, "dimensions_of_bonding": 3, "is_polar": true, "nearest_neighbours_Å": {"Ce–N": 2.34, "Ac–N": 2.54}, "neighbours": {"Ce": "4 N (1 at 2.34 and 3 at 2.36 Å), 2 Ce at 3.90 Å and 10 Ac at 3.91 to 4.21 Å [CeN₄ tetrahedron, angles 105 to 114°]", "Ac": "5 N (4 at 2.54 to 2.58 and 1 at 3.65 Å), 5 Ce at 3.91 to 4.21 Å and 7 Ac at 3.95 to 4.19 Å [distorted AcN₅ trigonal bipyramid]", "N1": "2 Ce at 2.34 and 2.36 Å and 2 Ac at 2.55 Å", "N2": "1 Ce at 2.36 Å and 4 Ac (2 at 2.54, 1 at 2.58 and 1 at 3.65 Å)"}, "lowest_mixture_of_other_formulas": [{"formula": "AcN", "space_group": "P6_3mc", "share_of_atoms": 0.667, "formation_energy_eV_per_atom": -1.291, "structure_is_from": "the Materials Project"}, {"formula": "CeN", "space_group": "Fm-3m", "share_of_atoms": 0.333, "formation_energy_eV_per_atom": -1.7, "structure_is_from": "the Materials Project"}], "energy_above_that_mixture_meV_per_atom": 47}, "structure": {"cell": {"a": 12.521, "b": 7.184, "c": 6.226}, "sites": [["Ce", "4a", 0, 0.1637, 0], ["Ac", "8b", 0.1636, 0.3284, 0.5009], ["N", "4a", 0, 0.1463, 0.6241], ["N", "8b", 0.1586, 0.3257, 0.0873]], "relaxed_in": "r²SCAN", "before_relaxation": {"source": "a calculated one from the Alexandria database", "space_group": "Cmc2_1", "cell": {"a": 12.534, "b": 7.15, "c": 6.232}, "sites": [["Ce", "4a", 0, 0.1655, 0], ["Ac", "8b", 0.1629, 0.3279, 0.4995], ["N", "4a", 0, 0.1416, 0.6271], ["N", "8b", 0.1583, 0.3235, 0.0843]]}}, "notes_on_the_results": {"notes": ["DFT reaches this structure both by itself and after a learned potential has taken the relaxation's first steps. No distortion of lower symmetry was looked for, except any that an order of spins or orbitals brings, so the crystal may be unstable against one.", "Through its 4 N, Ce shares edges with 2 Ac, and corners with 2 Ce (Ce–N–Ce 112°) and 8 Ac. Through its 5 N, Ac shares edges with 1 Ce and 4 Ac, and corners with 4 Ce and 5 Ac (Ac–N–Ac 107 to 177°).", "The magnetic order is undecided, since the states that were compared may fill their orbitals differently.", "The band gap is direct, at a point near k = (1, 0.31, 0.04). Here k is in the reciprocal axes of the conventional cell."]}, "run_times": {"relaxation_and_ground_state": ["The learned potential PET-MAD, first guess at the structure, which DFT may not use (12 atoms): 12 s on 4 vCPUs (AMD EPYC).", "r²SCAN single point, 3 runs (12 atoms): from 87 s (160 k-points, light settings) to 2.7 min (45 k-points, spin-polarised) on 4 vCPUs (Intel Xeon), summing to 6.0 min.", "r²SCAN single point, 14 runs (spin-polarised): from 51 s (12 atoms, 160 k-points, light settings) to 3.6 min (24 atoms, 96 k-points, light settings) on 16 vCPUs (Intel Xeon), summing to 26 min.", "r²SCAN relaxation, 3 runs (12 atoms, spin-polarised): from 1.7 min (72 k-points, 4 steps) to 22 min (175 k-points, 17 steps) on 16 vCPUs (Intel Xeon), summing to 26 min.", "r²SCAN single point with band energies, 5 runs (12 atoms, spin-polarised): from 31 s (48 k-points, bands at 17 k-points) to 3.3 min (144 k-points, bands at 151 k-points) on 16 vCPUs (Intel Xeon), summing to 11 min.", "r²SCAN+SOC single point with band energies (12 atoms, 48 k-points, bands at 17 k-points): 3.8 min on 16 vCPUs (Intel Xeon).", "Together these used 18 vCPU-hours."]}}